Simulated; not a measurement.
{"formula": "Sr3Co2RuO9", "space_group": "P1", "property": "magnetic ground state among collinear orders", "method": {"name": "r²SCAN+U (U = 2.3 eV on Co)", "program": "dft", "known_error": "On oxides and halides with a U in our tests, it told rightly whether a magnet has a net moment or is an antiferromagnet in 158 of 184, missed measured ordered moments by 0.3 μB on average, and gave an order to 10 of 11 that really have none. Its competing phases and elements may have used any of our builds. Put on one zero, their energies agreed within 0.13 meV per atom in nine of ten, but about one magnetic run in fifty ended in another state."}, "notes": ["The moments are spins alone, and a site's is that within a sphere whose radius is about 0.4 of its atom's shortest bond. That holds only a third to three quarters of a 4d or 5d ion's spin.", "A label such as Co1 counts that element's sites, in the structure's order.", "The polarisation is averaged over about 0.1 eV.", "With a U, an order of the d orbitals can distort a crystal far more than it really does."], "caution": "Some of these results are doubtful; see the notes after them.", "structure": {"cell": {"a": 5.495, "b": 5.537, "c": 6.772, "alpha": 89.12, "beta": 89.86, "gamma": 60.43}, "sites": [["Sr", "1a", 0, 0, 0], ["Sr", "1a", 0.3305, 0.3374, 0.6528], ["Sr", "1a", 0.663, 0.6672, 0.3269], ["Co", "1a", 0.3326, 0.3336, 0.1755], ["Co", "1a", 0.9978, 0.0001, 0.4798], ["Ru", "1a", 0.669, 0.6702, 0.8269], ["O", "1a", 0.0054, 0.4955, 0.9828], ["O", "1a", 0.1405, 0.1714, 0.3241], ["O", "1a", 0.1518, 0.6654, 0.3253], ["O", "1a", 0.3468, 0.8389, 0.6606], ["O", "1a", 0.5051, 0.9897, 0.9883], ["O", "1a", 0.5071, 0.505, 0.9888], ["O", "1a", 0.6491, 0.1584, 0.3239], ["O", "1a", 0.8232, 0.3566, 0.6593], ["O", "1a", 0.8388, 0.8448, 0.6704]], "relaxed_in": "r²SCAN+U (U = 2.3 eV on Co)", "starting_structure": "a calculated one from the Alexandria database"}, "values": {"magnetic_order": "ferrimagnetic", "kind_of_order_is_decided_in_this_method": false, "net_moment_μB_per_formula_unit": 2.0, "magnetisation_T": 0.13, "site_moments_μB": {"Co1": 2.81, "Co2": -2.82, "Ru": 1.05, "O2": -0.14, "O7": 0.16, "O1": 0.12, "O4": 0.05, "O5": 0.1, "O8": 0.05, "O6": 0.13}, "spin_polarisation_at_fermi_level_percent": 100, "whole_band_gap_of_the_insulating_spin_eV": 0.98, "list_of_orders_from_another_structure_or_filling": [{"order": "the ground state's order (spins opposed in all of the Co–Co pairs at 3.78 Å, all at 3.84 Å and half of the Co–Ru pairs at 3.92 Å)", "energy_meV_per_magnetic_atom": -147}, {"order": "spins opposed in all of the Co–Co pairs at 3.78 Å, all at 3.84 Å and none of the Co–Ru pairs at 3.92 Å", "energy_meV_per_magnetic_atom": -146}, {"order": "spins opposed in all of the Co–Co pairs at 3.78 Å, all at 3.84 Å and all of the Co–Ru pairs at 3.92 Å", "energy_meV_per_magnetic_atom": -124}, {"order": "parallel spins (2.0 μB on Co)", "energy_meV_per_magnetic_atom": 0}, {"order": "Co opposed to Ru (spins opposed in none of the Co–Co pairs at 3.78 Å, none at 3.84 Å and all of the Co–Ru pairs at 3.92 Å) (2.0 μB on Co)", "energy_meV_per_magnetic_atom": 19.1}]}, "ground_state": {"method": "r²SCAN+U", "program": "dft", "energy_above_hull_meV_per_atom": 26}, "notes_on_the_results": {"notes": ["By their coarse meshes of k-points, the list's energies can be several meV off.", "The runs in the list of orders had another structure, spin state or filling of the orbitals than the ground state, so their energies don't measure the coupling of its spins.", "The crystal's structure is within 0.1 Å of space group C2.", "The crystal's relaxation began in space group P-3m1 with 15 atoms in the primitive cell, and didn't keep that symmetry.", "The magnetic order is undecided, since the lowest states are too close to rank with confidence. One of them has opposed spins and no net moment, and the values are for another. Spins are opposed in all of the Co1–Co2 pairs at 3.78 Å and in all at 3.84 Å. The pairs that O bridges at over 140° are Co–O–Co at 3.78 Å (173 to 174°) and 3.84 Å (175°), all opposed; and Co–O–Ru at 3.90 to 4.02 Å (172 to 178°), half opposed.", "This is the lowest state found from 18 collinear starts. The list's distances and energies, per Co or Ru atom, are from rougher runs with fewer k-points, on one structure close to the final one. With the two compared states relaxed and with the full k-points, this state lies 51 meV per Co or Ru atom below parallel spins. The list leaves out further states, from −86 up.", "Parallel spins gain 49 meV per Co or Ru atom when they are relaxed from the opposed order's symmetrised structure and larger moments. That shifts atoms by up to 0.22 Å, and the gain includes any tilts or other moves that come with it. The comparison of the orders is with that state.", "The electrons with a U may settle in several states, and this is the lowest that a search found in this cell. The orbitals with a U have less symmetry than the starting structure, and the atoms were free to follow. A run that starts from free atoms' orbitals, with high parallel spins, ends instead in another metallic state. That lies 18 meV per atom above the lowest state that a search of the orbitals finds, with both on a starting guess that a learned potential had relaxed and DFT hadn't.", "The ground state's Fermi level lies about 0.2 eV below a gap of about 0.4 eV, with 1 hole between them for every 15 atoms. It is a half-metal, with its gap in the minority spin.", "The crystal comes out as a metal with its U, which suits insulators: a U favours moments, and an order of charges or orbitals that would open a gap can be missed.", "The ground state leaves out spin–orbit coupling, which is strong on Ru, and can change or remove the moments, and with them the order and any gap."]}}